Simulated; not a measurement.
{"formula": "La2Cu4GaAl3", "space_group": "P-4m2", "property": "relaxed structure and formation energy", "method": {"name": "r²SCAN", "program": "dft", "known_error": "On alloys and other crystals with few anions or none in our tests, it missed measured formation enthalpies by 0.05 eV per atom and volumes by 1.5% on average. Its competing phases and elements may have used any of our builds. Put on one zero, their energies agreed within 0.13 meV per atom in nine of ten, but about one magnetic run in fifty ended in another state."}, "notes": ["A learned potential took the relaxation's first steps, and DFT finished it. No distortion of lower symmetry was looked for, except any that an order of spins or orbitals brings, so the crystal may be unstable against one.", "The hull is built from a list of measured and predicted phases of these elements, in the same method. Most of those were relaxed by a learned potential and then loosely by DFT, which in a few left the potential's cell as it was.", "In our tests the cohesive energies of 22 transition metals missed by 0.4 eV per atom on average, and a compound carries its elements' errors in proportion.", "The states at the Fermi level are averaged over about 0.1 eV.", "A label such as Cu1 counts that element's sites, in the structure's order.", "The formation energy is relative to double hcp La, fcc Cu, α-Ga and fcc Al.", "Our list of phases has no other structure of this formula, so none was compared."], "values": {"formation_energy_eV_per_atom": -0.413, "energy_above_hull_meV_per_atom": 62, "cohesive_energy_eV_per_atom": 4.12, "band_gap_eV": 0.0, "states_at_fermi_level_per_eV_per_atom": 0.68, "unenhanced_sommerfeld_coefficient_mJ_per_K2_per_mol_of_atoms": 1.6, "density_g_per_cm3": 6.09, "volume_Å3_per_atom": 18.63, "magnetic_order": "none", "dimensions_of_bonding": 3, "is_polar": false, "nearest_neighbours_Å": {"Cu–Al": 2.48, "Cu–Ga": 2.51, "La–Cu": 3.28}, "neighbours": {"La": "8 Cu (4 at 3.28 and 4 at 3.29 Å), 6 Al (4 at 3.29 and 2 at 3.33 Å) and 2 Ga at 3.33 Å", "Cu1 and Cu2": "4 Al at 2.48 Å, 4 Cu at 3.04 Å and 4 La at 3.29 Å [distorted cuboctahedron]", "Cu3": "3 Al (1 at 2.50 and 2 at 2.51 Å), 2 Ga at 2.51 Å and 4 La at 3.28 Å", "Ga": "4 Cu at 2.51 Å, 4 Al at 3.04 Å and 4 La at 3.33 Å", "Al1": "4 Cu at 2.51 Å, 4 Ga at 3.04 Å and 4 La at 3.33 Å", "Al2": "5 Cu (4 at 2.48 and 1 at 2.50 Å) and 4 La at 3.29 Å"}, "shortest_distances_of_other_pairs_Å": {"Al–Al": 3.92}, "lowest_mixture_of_other_formulas": [{"formula": "LaCu3Al2", "space_group": "Cmmm", "share_of_atoms": 0.6, "formation_energy_eV_per_atom": -0.401, "structure_is_from": "the Materials Project"}, {"formula": "La2Cu5Al5", "space_group": "Pmmm", "share_of_atoms": 0.24, "formation_energy_eV_per_atom": -0.451, "structure_is_from": "Alexandria"}, {"formula": "La2Ga3", "space_group": "Cmcm", "share_of_atoms": 0.1, "formation_energy_eV_per_atom": -0.768, "structure_is_from": "Alexandria"}, {"formula": "LaGa2", "space_group": "P6/mmm", "share_of_atoms": 0.06, "formation_energy_eV_per_atom": -0.819, "structure_is_from": "the Materials Project"}], "energy_above_that_mixture_meV_per_atom": 62}, "structure": {"cell": {"a": 4.297, "c": 10.089}, "sites": [["La", "2g", 0, 0.5, 0.2475], ["Cu", "1a", 0, 0, 0], ["Cu", "1b", 0.5, 0.5, 0], ["Cu", "2g", 0, 0.5, 0.6294], ["Ga", "1c", 0.5, 0.5, 0.5], ["Al", "1d", 0, 0, 0.5], ["Al", "2g", 0, 0.5, 0.8774]], "relaxed_in": "r²SCAN", "before_relaxation": {"source": "a calculated one from the Alexandria database", "space_group": "P-4m2", "cell": {"a": 4.316, "c": 10.139}, "sites": [["La", "2g", 0, 0.5, 0.2462], ["Cu", "1a", 0, 0, 0], ["Cu", "1b", 0.5, 0.5, 0], ["Cu", "2g", 0, 0.5, 0.6304], ["Ga", "1c", 0.5, 0.5, 0.5], ["Al", "1d", 0, 0, 0.5], ["Al", "2g", 0, 0.5, 0.875]]}}, "notes_on_the_results": {"notes": ["No lower state came from starting with parallel or opposed spins."]}, "run_times": {"relaxation_and_ground_state": ["The learned potential PET-MAD, first guess at the structure, which DFT may not use (10 atoms): 18 s on 4 vCPUs (AMD EPYC).", "r²SCAN single point, 8 runs (10 atoms): from 8 s (192 k-points, light settings) to 36 s (192 k-points, spin-polarised, light settings) on 4 vCPUs (AMD EPYC), summing to 2.7 min.", "r²SCAN single point, 4 runs (20 atoms, spin-polarised, light settings): from 17 s to 36 s (both of those: 96 k-points) on 16 vCPUs (AMD EPYC), summing to 94 s.", "r²SCAN relaxation (10 atoms, 196 k-points, 5 steps): 23 s on 4 vCPUs (AMD EPYC).", "r²SCAN relaxation (10 atoms, 486 k-points, 4 steps): 13 s on 16 vCPUs (AMD EPYC).", "r²SCAN single point with band energies (10 atoms, 256 k-points, bands at 126 k-points): 15 s on 16 vCPUs (AMD EPYC).", "Together these used 46 vCPU-minutes."]}}